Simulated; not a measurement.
{"formula": "Y2RhIr3Si4", "space_group": "P-4m2", "property": "Bader charges", "method": {"name": "r²SCAN, with Bader's analysis of the density", "program": "our DFT code", "known_error": "In our tests on over 100 crystals, our DFT code's and VASP's mean charges of an element differed by 0.01 e in the median, and by about 0.3 e at most, in perchlorates, where our DFT code's match a calculation with all the electrons."}, "notes": ["Sites are numbered by element in the order of the structure's list, and are given only where an element's atoms differ by 0.05 e or more.", "A Bader charge is not an oxidation state: in a salt it's usually smaller, and in an alloy it also counts how the atoms share the space.", "Our own script averages the atoms' charges, and gives any maximum of the density on a bond between two like atoms of a non-metal or metalloid to those atoms.", "Electrons between the atoms, as in an electride, count as an atom's unless the density has a maximum there.", "The values leave out spin–orbit coupling."], "structure": {"cell": {"a": 4.109, "c": 9.802}, "sites": [["Y", "2g", 0, 0.5, 0.2546], ["Rh", "1a", 0, 0, 0], ["Ir", "1b", 0.5, 0.5, 0], ["Ir", "2g", 0, 0.5, 0.6293], ["Si", "1c", 0.5, 0.5, 0.5], ["Si", "1d", 0, 0, 0.5], ["Si", "2g", 0, 0.5, 0.8705]], "relaxed_in": "r²SCAN", "starting_structure": "a calculated one from the Alexandria database"}, "values": {"mean_charges_e": {"Y": 1.82, "Rh": -0.93, "Ir": -2.26, "Si": 1.02}, "charges_of_unlike_sites_e": {"Ir1": -1.69, "Ir2": -2.54, "Si1": 1.11, "Si2": 1.11, "Si3": 0.92}, "mean_basin_volumes_Å3": {"Y": 14.3, "Rh": 18.8, "Ir": 24.8, "Si": 10.9}}, "ground_state": {"method": "r²SCAN", "program": "our DFT code", "energy_above_hull_meV_per_atom": 30, "magnetic_order": "none"}, "notes_on_the_results": {"notes": ["The remaining notes are on the crystal's structure and ground state.", "Another structure of this formula, one built by analogy with a form of Nd₂Ru₃RhSi₄, in space group P-4m2 too but with its atoms arranged differently, lies 30 meV per atom below the crystal."]}, "run_times": {"this_property": ["Our DFT code, r²SCAN single point with Bader charges (10 atoms, 576 k-points): 71 s on 4 vCPUs (Intel Xeon)."]}}